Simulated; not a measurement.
{"formula": "AcMgPuO6", "space_group": "P312", "property": "orbital make-up of the electronic states", "method": {"name": "r²SCAN+U (U = 1 eV on Pu), with Löwdin's projections of the states", "program": "dft", "known_error": "We haven't tested it with a U on an f shell, and without a U another choice of orbitals often changes a share by 10 to 60% of itself, and typically moves a centre by 0.1 eV, or by 0.3 for an early metal's d and 0.7 for a metal's p."}, "notes": ["The DFT code projects the states on free atoms' orbitals, made orthogonal by Löwdin's method, and our own script averages over energy, so counts and shares are approximate.", "A shell's centre is the mean energy of the middle 80% of its filled states, over all its element's atoms, and its marks are the means around their 10% and 90% points. Its count includes its share of the bonds, so a formally empty shell has one too.", "What a shell has below the lowest energy that is counted, as in the 2s bands of N, O and F, is left out, so its count can be short.", "Energies are from the valence-band top, and states are counted down to −12 eV. A shell may have gaps between its marks, so its centre is a mean and needn't be a level. Weight in a distant band can pull a mark far out, and the centre too.", "The U lowers the filled states of the shell that it acts on and raises the empty ones, so these figures depend on its size.", "In reality the 5f states of Pu are much changed by spin–orbit coupling and by correlation, which are left out, so their figures are only a rough guide.", "The shares of the highest filled and the lowest empty state are means over any states that are degenerate with them. Those within 0.3 eV can differ, since a flatter band nearby can outweigh that state.", "The rest of the states lies in shells that aren't named, such as most elements' outer s, or in no orbital, as between the atoms. Most metals' empty p shells aren't projected on, so their neighbours' counts and shares take in part of that weight.", "The d shells of Ac and Pu are wide enough to take in part of the neighbours' states, so their weight in the filled states can be too high.", "The f shell of Ac is empty in the free atom, so its count is mixed in from other states, and its weight in the filled states depends much on the projection.", "The remaining notes are on the crystal's structure and ground state.", "With spin–orbit coupling a gap in r²SCAN+U is usually too narrow, so it needn't be nearer the real one than the gap without.", "r²SCAN+U can choose the wrong magnetic order, or give one to a crystal that really has none."], "caution": "The crystal's structure or ground state is in some doubt; see the notes after the results.", "values": {"filled_shells": {"Ac 6d": {"electrons_per_atom": 0.9, "centre_eV": -2.61, "lower_mark_eV": -3.9, "upper_mark_eV": -0.9}, "Ac 5f": {"electrons_per_atom": 0.4, "centre_eV": -1.93, "lower_mark_eV": -3.7, "upper_mark_eV": -0.6}, "Pu 6d": {"electrons_per_atom": 1.6, "centre_eV": -3.46, "lower_mark_eV": -4.2, "upper_mark_eV": -2.3}, "Pu 5f": {"electrons_per_atom": 4.7, "centre_eV": -1.98, "lower_mark_eV": -3.2, "upper_mark_eV": -0.8}, "O 2p": {"electrons_per_atom": 4.6, "centre_eV": -2.11, "lower_mark_eV": -3.8, "upper_mark_eV": -0.6}}, "shares_within_0.3_eV_of_the_valence_band_top_percent": {"O 2p": 85, "Pu 5f": 7, "Ac 5f": 1, "the rest": 7}, "shares_within_0.3_eV_of_the_conduction_band_bottom_percent": {"Pu 5f": 78, "O 2p": 18, "Ac 6d": 1, "the rest": 3}, "shares_of_the_highest_filled_state_percent": {"O 2p": 87, "Pu 5f": 6, "the rest": 6}, "shares_of_the_lowest_empty_state_percent": {"Pu 5f": 82, "O 2p": 12, "Ac 6d": 2, "the rest": 4}, "other_spins_edge_below_the_valence_band_top_eV": 0.0, "other_spins_edge_above_the_conduction_band_bottom_eV": 0.23, "top_and_bottom_have_opposite_spins": true}, "structure": {"cell": {"a": 5.39, "c": 5.378}, "sites": [["Mg", "1a", 0, 0, 0], ["Ac", "1d", "1/3", "2/3", 0.5], ["Pu", "1e", "2/3", "1/3", 0], ["O", "6l", 0.3464, 0.04, 0.2077]], "relaxed_in": "r²SCAN+U (U = 1 eV on Pu)", "starting_structure": "a calculated one from the Alexandria database"}, "ground_state": {"method": "r²SCAN+U", "program": "dft", "energy_above_hull_meV_per_atom": 44, "magnetic_order": "ferromagnetic", "kind_of_order_is_decided_in_this_method": false}, "notes_on_the_results": {"notes": ["The remaining notes are on the crystal's structure and ground state.", "The ground state's moments on plutonium are the spins alone, without the orbital moments that spin–orbit coupling brings. The real moments on plutonium, and their order, may be quite different, or they may vanish.", "The magnetic order is undecided, since the lowest states are too close to rank with confidence.", "The gap depends on the order: in r²SCAN+U and on the same k-points, another state, with opposed spins and no net moment, has a gap that is 0.06 eV wider.", "The electrons with a U may settle in several states, and this is the lowest that a search found in this cell."]}, "run_times": {"this_property": ["r²SCAN+U single point with density of states (9 atoms, 180 k-points, 1,584-point k-mesh for the density of states, spin-polarised): 26 s on 16 vCPUs (AMD EPYC)."]}}